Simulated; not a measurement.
{"formula": "CsTcH2F8", "space_group": "P-1", "property": "band gap", "method": {"name": "HSE06, without phonons or spin–orbit coupling", "program": "dft", "known_error": "In our one test on a magnet of a 4d or 5d metal HSE06's gap was about 2 eV wider than the measured one, and in 44 magnetic insulators of 3d metals it missed by 0.7 eV on average."}, "notes": ["The least direct gap is taken within one spin.", "Coordinates of k are in the reciprocal axes of the conventional cell.", "The remaining notes are on the crystal's structure and ground state.", "r²SCAN can choose the wrong magnetic order, or give one to a crystal that really has none."], "caution": "The crystal's structure or ground state is in some doubt; see the notes after the results.", "values": {"band_gap_eV": 2.33, "gap_type": "indirect, but nearly direct", "valence_top_at": "zone-boundary point k = (0.5, −0.5, 0)", "conduction_bottom_at": "Γ", "least_direct_gap_eV": 2.35, "least_direct_gap_at": "zone-boundary point k = (0, 0.5, −0.5)"}, "structure": {"cell": {"a": 5.6, "b": 5.123, "c": 7.974, "alpha": 87.57, "beta": 117.34, "gamma": 112.22}, "sites": [["Cs", "1a", 0, 0, 0], ["Tc", "1g", 0, -0.5, 0.5], ["H", "2i", 0.4465, 0.3057, 0.8259], ["F", "2i", 0.1406, 0.4271, 0.3455], ["F", "2i", 0.3615, 0.7959, 0.6491], ["F", "2i", 0.1343, 0.2418, 0.6646], ["F", "2i", 0.3733, 0.6606, 1.0604]], "relaxed_in": "r²SCAN", "starting_structure": "a calculated one from the Alexandria database"}, "ground_state": {"method": "r²SCAN", "program": "dft", "energy_above_hull_meV_per_atom": 0, "band_gap_eV": 0.67, "magnetic_order": "ferromagnetic", "kind_of_order_is_decided_in_this_method": false}, "notes_on_the_results": {"notes": ["Both edges belong to the majority spin.", "The remaining notes are on the crystal's structure and ground state.", "The magnetic order is undecided, since the lowest states are too close to rank with confidence."]}, "run_times": {"this_property": ["HSE06 single point with band energies (12 atoms, 48 k-points, bands at 5 k-points, spin-polarised): 34 s on 16 vCPUs (Intel Xeon)."]}}